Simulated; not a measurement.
{"formula": "SrScNi10", "space_group": "Pmmm", "property": "magnetic ground state among collinear orders", "method": {"name": "r²SCAN", "program": "dft", "known_error": "On metals of V to Ni other than oxides and halides in our tests, it told rightly whether a magnet has a net moment or is an antiferromagnet in 82 of 96, made strong magnets' net moments 14% too large on average, and gave moments to 13 of 22 that have no magnetic order. Its competing phases and elements may have used any of our builds. Put on one zero, their energies agreed within 0.13 meV per atom in nine of ten, but about one magnetic run in fifty ended in another state."}, "notes": ["The moments are spins alone, and a site's is that within a sphere whose radius is about 0.4 of its atom's shortest bond.", "A label such as Ni1 counts that element's sites, in the structure's order.", "Moments that are too large can reverse the polarisation's sign, as they do in iron.", "In our tests r²SCAN made most magnetic metals' net moments too large, a few by over half. A weak moment can be several times too large, and even a large one may not be real."], "caution": "Some of these results are doubtful; see the notes after them.", "values": {"magnetic_order": "ferromagnetic", "kind_of_order_is_decided_in_this_method": true, "net_moment_μB_per_formula_unit": 4.49, "magnetisation_T": 0.33, "site_moments_μB": {"Sr": -0.04, "Sc": -0.12, "Ni1": 0.55, "Ni2": 0.6, "Ni3": 0.47, "Ni4": 0.51, "Ni5": 0.57}, "spin_polarisation_at_fermi_level_percent": -61, "list_of_orders": [{"order": "parallel spins", "energy_meV_per_magnetic_atom": 0}, {"order": "spins opposed in all of the Ni1–Ni1 pairs at 3.91 Å (0.5 μB on only 3/5 of the Ni)", "energy_meV_per_magnetic_atom": 32}, {"order": "spins opposed in all of the Ni3–Ni4 pairs at 2.77 Å and none of the Ni1–Ni1 pairs at 3.91 Å (0.2 to 0.4 μB on only 3/5 of the Ni)", "energy_meV_per_magnetic_atom": 35}]}, "structure": {"cell": {"a": 3.913, "b": 4.843, "c": 8.435}, "sites": [["Sr", "1a", 0, 0, 0], ["Sc", "1g", 0, 0.5, 0.5], ["Ni", "1d", 0.5, 0, 0.5], ["Ni", "1f", 0.5, 0.5, 0], ["Ni", "2q", 0, 0, 0.3454], ["Ni", "2r", 0, 0.5, 0.1855], ["Ni", "4v", 0.5, 0.2562, 0.262]], "relaxed_in": "r²SCAN", "starting_structure": "a calculated one from the Alexandria database"}, "ground_state": {"method": "r²SCAN", "program": "dft", "energy_above_hull_meV_per_atom": 32}, "notes_on_the_results": {"notes": ["By their coarse meshes of k-points, the list's energies can be several meV off.", "The polarisation is averaged over about 0.1 eV, and is negative since it favours the minority spin.", "This is the lowest state found from 33 collinear starts. The list's distances and energies, per Ni, are from rougher runs with fewer k-points, on the structure relaxed from parallel spins. With the two compared states relaxed and with the full k-points, the best other state lies 32 meV per Ni higher. The list leaves out the state without moments, which lies at +36."]}}